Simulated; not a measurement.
{"formula": "GdBi3O4Br4", "space_group": "P4mm", "property": "band gap", "method": {"name": "HSE06, without phonons or spin–orbit coupling, but for the values that name the coupling", "program": "dft", "known_error": "In our tests on 56 compounds of Tl, Pb or Bi, HSE06 without spin–orbit coupling missed the measured gap by 0.5 eV on average, and was usually too wide."}, "notes": ["Whether the gap is direct is judged in the zone of the magnetic cell, which is twice as large as the crystal's primitive cell and folds its bands.", "That is with the moments along c, and is only an estimate, since a magnet's band edges may be other states in the two methods.", "The remaining notes are on the crystal's structure and ground state.", "r²SCAN+rVV10 can choose the wrong magnetic order, or give one to a crystal that really has none."], "caution": "The crystal's structure or ground state is in some doubt; see the notes after the results.", "values": {"band_gap_eV": 2.92, "gap_type": "indirect", "least_direct_gap_eV": 3.34, "band_gap_with_spin_orbit_eV": 2.53}, "structure": {"cell": {"a": 3.912, "c": 16.231}, "sites": [["Gd", "1a", 0, 0, 0], ["Bi", "1a", 0, 0, 0.4982], ["Bi", "1b", 0.5, 0.5, 0.1478], ["Bi", "1b", 0.5, 0.5, 0.6519], ["O", "2c", 0.5, 0, 0.0719], ["O", "2c", 0.5, 0, 0.5759], ["Br", "1a", 0, 0, 0.2463], ["Br", "1a", 0, 0, 0.7494], ["Br", "1b", 0.5, 0.5, 0.4044], ["Br", "1b", 0.5, 0.5, 0.9053]], "relaxed_in": "r²SCAN+rVV10", "starting_structure": "a calculated one, made by putting other elements into a structure from the Materials Project or the Crystallography Open Database and relaxing it with the learned potential PET-OMat"}, "ground_state": {"method": "r²SCAN+rVV10", "program": "dft", "energy_above_hull_meV_per_atom": 3, "band_gap_eV": 2.4, "band_gap_with_spin_orbit_eV": 2.01, "magnetic_order": "antiferromagnetic"}, "notes_on_the_results": {"notes": ["The gap with spin–orbit coupling is HSE06's, less the 0.39 eV that the coupling takes from the gap in r²SCAN+rVV10 on this structure.", "The remaining notes are on the crystal's structure and ground state.", "The crystal's relaxation moved far from the starting structure."]}, "run_times": {"this_property": ["HSE06 single point with band energies (24 atoms, 25 k-points, bands at 5 k-points, spin-polarised): 2.4 min on 16 vCPUs (Intel Xeon)."]}}